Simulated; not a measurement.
{"formula": "YSiF7", "space_group": "P2_1", "property": "lattice thermal conductivity", "of": {"temperature_K": 600}, "method": {"name": "the phonons' Boltzmann equation with three-phonon, four-phonon and isotope scattering, and wave-like tunnelling between branches, on forces from r²SCAN", "program": "The DFT code, phono3py 4.13 and FourPhonon 1.3, with our own scripts for the force constants", "known_error": "In our test of r²SCAN near 300 K on 7 crystals with such strongly damped phonons, it was typically a factor of 1.4 from the measured value, and mostly too low."}, "notes": ["The crystal is taken as perfectly ordered, and any mixing of its elements on one kind of site, as in a solid solution, would usually lower the conductivity, and greatly if their masses differ widely.", "The conductivity is a mean over directions, for the perfect lattice as it is at 0 K, whether or not that survives to this temperature.", "The force constants were fitted to the forces in 142 randomly displaced supercells, with Born charges found by perturbation theory with r²SCAN.", "The strongest bonds set the cubic forces' share, which says little of a loosely held atom.", "The carriers' medians are weighted by the heat that each mode carries, and that of the free path needn't be the product of the other two. These medians follow whichever modes still carry the heat, so more scattering can raise them.", "Branches are counted from the lowest at each wavevector.", "The phonons' mesh has 405 wavevectors, and a listed mode's share of the heat is that of all its equivalent wavevectors together. The modes nearest Γ also stand for the longer waves that the mesh misses, so their shares, and those of the lowest frequencies, depend on the mesh. The four-phonon rates are sampled at random, so the lifetime and share of a mode that is scattered mostly that way can be far off.", "Tunnelling between branches is in the conductivity, and is left out of the shares of the heat and of the medians. Tunnelling isn't calculated again for any figure in grains, with one isotope or without four-phonon scattering.", "The grains' walls are taken to scatter every phonon.", "Wavevectors q are in the reciprocal axes of the conventional cell.", "The remaining notes are on the crystal's structure and ground state.", "The gap of a halide in r²SCAN is typically 25 to 35% too narrow, by our tests."], "caution": "Some of these results are doubtful; see the notes after them.", "values": {"conductivity_W_per_m_K": 1.5, "conductivity_by_axis_W_per_m_K": {"a": 1.4, "b": 1.8, "c": 1.2}, "isotopically_pure_conductivity_W_per_m_K": 1.5, "conductivity_in_100_nm_grains_W_per_m_K": 1.4, "lattice_thermal_diffusivity_mm2_per_s": 0.47, "isochoric_heat_capacity_MJ_per_m3_K": 3.1, "heat_carriers": {"median_free_path_nm": 3.2, "median_speed_km_per_s": 2.9, "median_lifetime_ps": 1.1, "percent_of_heat_capacity_that_carries_half_the_heat": 1.6}, "frequency_below_which_heat_is_carried_cm-1": {"50%": 79, "90%": 527}, "percent_of_heat_by_frequency_cm-1": {"0 to 100": 65, "100 to 200": 17, "200 to 300": 4, "300 to 400": 1, "400 to 500": 2, "500 to 600": 4, "600 to 700": 0, "700 to 800": 6, "over 800": 2}, "percent_of_heat_by_branch": {"1": 31, "2": 15, "3": 5, "4": 7, "5": 10, "6": 2, "7 to 54": 30}, "modes_that_carry_the_most_heat": [{"branch": 1, "at": "q = (0, 1/9, 0)", "equivalent_wavevectors": 2, "frequency_cm-1": 24, "speed_km_per_s": 3.3, "lifetime_ps": 18, "percent_of_heat": 3.7}, {"branch": 1, "at": "q = (0, 1/9, 1/5)", "equivalent_wavevectors": 4, "frequency_cm-1": 38, "speed_km_per_s": 4.0, "lifetime_ps": 3.7, "percent_of_heat": 2.1}, {"branch": 2, "at": "q = (0, 1/9, 0)", "equivalent_wavevectors": 2, "frequency_cm-1": 35, "speed_km_per_s": 4.7, "lifetime_ps": 4.4, "percent_of_heat": 1.8}, {"branch": 1, "at": "q = (1/9, 2/9, 0)", "equivalent_wavevectors": 4, "frequency_cm-1": 44, "speed_km_per_s": 4.6, "lifetime_ps": 3.2, "percent_of_heat": 1.8}, {"branch": 2, "at": "q = (1/9, 1/9, 0)", "equivalent_wavevectors": 4, "frequency_cm-1": 31, "speed_km_per_s": 3.1, "lifetime_ps": 5.7, "percent_of_heat": 1.7}, {"branch": 5, "at": "q = (0, 1/9, 1/5)", "equivalent_wavevectors": 4, "frequency_cm-1": 67, "speed_km_per_s": 5.2, "lifetime_ps": 1.5, "percent_of_heat": 1.4}, {"branch": 1, "at": "q = (1/9, 1/9, −1/5)", "equivalent_wavevectors": 4, "frequency_cm-1": 33, "speed_km_per_s": 3.0, "lifetime_ps": 4.5, "percent_of_heat": 1.4}, {"branch": 2, "at": "q = (0, 0, 1/5)", "equivalent_wavevectors": 2, "frequency_cm-1": 29, "speed_km_per_s": 3.0, "lifetime_ps": 6.6, "percent_of_heat": 1.4}], "heat_capacity_weighted_anharmonic_linewidth_percent_of_frequency": 6.0, "that_linewidth_without_four_phonon_scattering_percent": 3.4, "cubic_forces_at_classical_thermal_displacements_percent_of_harmonic": 20, "four_phonon_percent_of_heat_carrying_phonons_scattering": 34, "tunnelling_percent_of_conductivity": 39}, "structure": {"cell": {"a": 5.729, "b": 5.166, "c": 7.67, "beta": 101.7}, "sites": [["Y", "2a", 0.1661, 0, 0.1878], ["Si", "2a", 0.3053, 0.0175, 0.719], ["F", "2a", 0.0843, 0.7998, 0.7121], ["F", "2a", 0.1048, 0.2628, 0.7015], ["F", "2a", 0.0969, 0.6333, 0.0366], ["F", "2a", 0.265, 0.0053, 0.4958], ["F", "2a", 0.3513, 0.035, 0.9438], ["F", "2a", 0.4849, 0.2812, 0.2627], ["F", "2a", 0.4802, 0.7415, 0.2799]], "relaxed_in": "r²SCAN", "starting_structure": "a guess, made by putting other elements into another crystal's structure, and relaxing or resizing it with learned potentials"}, "ground_state": {"method": "r²SCAN", "program": "dft", "energy_above_hull_meV_per_atom": 10, "magnetic_order": "none"}, "notes_on_the_results": {"notes": ["The conductivity would be 52% higher without four-phonon scattering, and 1% lower in the relaxation-time approximation.", "Our own correction for the longest sound waves, which phono3py's mesh samples poorly, gives 6% of the conductivity.", "At 600 K its phonons are strongly damped. Heat then also shifts their frequencies, which is left out, and can change the value by a third or more.", "A separate calculation of its harmonic spectrum, by frozen waves, found no imaginary mode at its own wavevectors.", "The remaining notes are on the crystal's structure and ground state.", "The crystal lies 10 meV per atom above another structure of this formula, one built by analogy with a form of YPtF₇, in space group P2_1/c."]}, "run_times": {"this_property": ["Drawing of randomly displaced supercells: 3 s on 4 vCPUs (AMD EPYC).", "r²SCAN single point, 62 runs: from 14 s (54 atoms, 4 k-points) to 57 s (90 atoms, 2 k-points) on 4 vCPUs (AMD EPYC), summing to 31 min.", "r²SCAN single point, 84 runs: from 6 s (54 atoms, 2×2×2 k-mesh) to 39 s (90 atoms, 2×2×2 k-mesh) on 16 vCPUs, summing to 31 min.", "r²SCAN DFPT permittivity and Born charges with their ground state (18 atoms, 48 k-points): 63 s on 16 vCPUs (AMD EPYC).", "phono3py and FourPhonon, phonon Boltzmann transport with three-phonon scattering and randomly sampled four-phonon processes, after a fit of force constants to given forces (18 atoms, 405 three-phonon q-points): 12 min on 16 vCPUs (AMD EPYC).", "Together these used 14 vCPU-hours."]}}